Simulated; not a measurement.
{"formula": "PbNb3S6", "space_group": "P6_3/mcm", "property": "optical response and colour of a metal", "method": {"name": "r²SCAN", "program": "dft", "known_error": "In our tests on 21 metals, its reflectance near 633 nm missed the measured one by 4 percentage points in the median, but by 19 to 28 in copper, TiN and AuAl₂, and in an earlier test by 38 in VN."}, "notes": ["The spectrum is that of independent particles, without local fields or spin–orbit coupling. The free electrons' damping isn't calculated, but taken as 0.1 eV. The transitions between bands are smeared by 0.1 eV, and their lifetimes, which would smooth peaks and dips, are left out.", "A reflectance is a flat surface's at normal incidence, and the colour is that of its mirror reflection in daylight. They and ε are means over polarisations. The film is free-standing and has that mean ε, and the sunlight is AM1.5G. The sphere is far smaller than the wavelength, and a value for a range is a mean over photon energy.", "The lowest plasmon is taken as the first energy at which ε₁ rises through zero with an ε₂ under 2, or under 5 if that zero is sharp. The strongest peak of energy loss can lie far higher."], "structure": {"cell": {"a": 5.842, "c": 14.881}, "sites": [["Pb", "2b", 0, 0, 0], ["Nb", "2a", 0, 0, 0.25], ["Nb", "4c", "1/3", "2/3", 0.25], ["S", "12k", 0.3359, 0, 0.1462]], "relaxed_in": "r²SCAN", "starting_structure": "a calculated one from the Materials Project"}, "values": {"unscreened_plasma_energy_of_free_electrons_eV": 2.16, "least_unscreened_plasma_energy_over_polarisations_eV": 0.55, "polarisation_of_plasmon_and_onset": "across c", "lowest_plasmon_eV": 0.77, "interband_onset_eV": 0.34, "width_of_clear_window_above_plasmon_eV": 0.64, "reflectance_percent": {"450 nm": 34, "550 nm": 35, "633 nm": 37, "650 nm": 37}, "permittivity_at_633_nm": {"ε1": 13, "ε2": 8.4}, "interband_ε2": {"0.5 eV": 4.2, "0.75 eV": 0.15, "1 eV": 0.08, "1.25 eV": 0.16, "1.5 eV": 3.4, "2 eV": 8.5, "3 eV": 8.7, "5 eV": 14}, "colour_CIELAB": {"L*": 66, "a*": 0, "b*": 1, "C*": 1}, "sunlight_absorbed_by_an_opaque_piece_percent": 67, "daylight_through_a_10_nm_film_percent": 42, "width_of_hyperbolic_range_eV": 0.15, "absorption_of_a_small_sphere_in_water_um2_per_um3": {"400 to 700 nm": 8.2, "700 to 1350 nm": 1.3}, "mean_interband_ε2_from_800_to_2500_nm": 0.99}, "ground_state": {"method": "r²SCAN", "program": "dft", "energy_above_hull_meV_per_atom": 0, "magnetic_order": "none"}, "notes_on_the_results": {"notes": ["The free electrons' plasma energy is 2.16 eV (2.6 across c and 0.6 along c). The plasmon is given for light polarised across c, where the crystal conducts best. With the transitions between bands, the lowest plasmon lies at 0.77 eV, where that polarisation's ε₁ rises through zero and ε₂, with the free electrons' part, is 1.6. By axis, the lowest plasmons are: 0.77 eV across c and none under 8 eV (a zero at 0.12 eV is too damped) along c.", "Up to 8 eV, the mean ε₂ of the transitions between bands has local peaks of 4.4 at 0.4 eV, 9.9 at 3.2 eV and 14 at 4.9 eV. For light polarised across c, the ε₂ of the transitions between bands first reaches 1 at 0.34 eV. It stays under 1 from the plasmon up to 1.41 eV, which is a clear window of 0.64 eV.", "At 633 nm, depending on the polarisation, it reflects 40% across c and 30% along c, a contrast of 10 points.", "Between 0.5 and 5 eV, a small sphere of it in water absorbs with its most prominent peak at 0.70 eV, where its cross-section for each volume is 19 μm² per μm³ and ε is −2.9 + 2.5i for the polarisation that absorbs most. By 5 eV that cross-section has risen further, to 32. The sphere's plasmon needs ε₁ near −3.5 and a small ε₂.", "From 0.3 eV, the lowest energy that is looked at, to 0.45 eV the crystal is hyperbolic: ε₁ is negative for one polarisation and positive for another, and in both larger in size than ε₂. The loss matters least at 0.34 eV, where ε is −42 + 17i across c and 14 + 5.3i along c. Its upper end is set by the positive ε₁, and just beyond it ε is 9.5 + 9.5i along c."]}, "run_times": {"this_property": ["r²SCAN single point with independent-particle optics (20 atoms, 192 k-points, 154 empty bands): 58 min on 4 vCPUs (AMD EPYC)."]}}